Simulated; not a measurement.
{"material": "amorphous SiO₂/largely crystalline HfO₂ with an oxide layer of Rb, at 10.9×10¹⁴ cations/cm²", "family": "thinner and thicker dipole layers between amorphous silica and largely crystalline hafnia", "design": {"dopant": "Rb", "codopant": null, "share": 50, "cations": 12}, "added_cations_1e14_per_cm2": {"Rb": 10.88}, "method": "Learned potentials made this structure. NEP89 quenched the two films, and PET-MAD relaxed them, and then, with every mass set to 25 u, melted the middle of the stack at 5000 K, held it at 3200 K for 4.5 ps, cooled it to 1400 K in 9 ps and then to 100 K, and relaxed it. r²SCAN at 500 eV (PAW, Γ point, dipole correction) then relaxed it for up to 12 steps, towards 0.12 eV/Å. Atoms tagged 0 stayed where the potentials put them, and those tagged 2 moved as one body. The undoped stacks' and crystalline oxides' values were calculated beforehand in the DFT code, with the same PAW files. A threshold shift is the vacuum step of a blank, which is the same stack with a layer of HfO₂, less this stack's. The blank's layer has as many cations as this one. What HSE06 adds to the blank is taken from a blank with eight. No cell was tested for whether bonds still join the silica to the hafnia.", "check_against_measurements": "At this dose the method failed its check. With La, Al and Y, mean shifts from the blank were 0.37 V off, where predicting no shift gives 0.29, though the three came out in the measured order. From the stack with no layer, which wasn't the check's zero, they were 0.20 V off. The measured values were interpolated or scaled from other doses, and the other elements and quantities are unchecked at this one. No measured shift was compared for Rb.", "limits": "There is no silicon channel, gate metal or fixed charge, and the layer was put at the interface by hand. The potentials have no explicit long-range electrostatics. PET-MAD's energies favour large dipoles more than r²SCAN's do, so it probably exaggerates differences between layers. The slab's free faces can set its gap. The melt's height is fixed by an assumed volume for each oxide, which the added thickness mostly repeats.", "note": "This is one small glass. Its step scatters from glass to glass by 0.6 to 1.2 V, depending on the layer, so only the mean of many is a prediction. A state's shares are as the DFT code divides it among the atoms, and another division would give other shares.", "zero_of_the_shifts": "The blank only adds HfO₂ to HfO₂, which should shift nothing, yet its vacuum step lies 0.41 ± 0.05 V from that of the stack with no layer, for an unknown cause. So the zero of these shifts is unsure by about that much, and those from the blank were mostly more negative than the measured ones.", "threshold_shift_of_all_cells_V": {"mean": -2.973, "standard_error": 0.124, "cells": 98, "mean_from_the_stack_with_no_layer": -2.576}, "r2SCAN": {"vacuum_step_hafnia_less_silica_eV": 1.268, "slab_gap_eV": 2.061, "highest_filled_state_shares": {"O": 0.94, "Si": 0.0, "Hf": 0.05, "Rb": 0.01}, "lowest_empty_state_shares": {"O": 0.56, "Si": 0.4, "Hf": 0.0, "Rb": 0.04}, "threshold_shift_V": -2.982, "largest_force_left_eV_per_angstrom": 0.092, "dopants": {"Rb": {"effective_coordination_number": 5.13, "oxygen_bond_angstrom": 2.844, "share_of_its_oxygens_on_Si": 0.41, "share_of_its_oxygens_on_Hf": 0.68}}, "Si_O_Si_bridges": 43, "oxygens_on_one_Si": 9, "O_O_bonds": 0}, "structure_from_the_learned_potentials": {"cell_angstrom": [10.5, 10.5, 31.0], "elements": "O Si Si O O Si Si O O Si O O O O O O Si Si O O O O O Si O O O O O Si O O Si Si Si O O O O O Si O Si O O Si O Si O O O O O O Si Si Si O Si O Si O O O O O Si Si Si O O O O O O O Hf O O Hf Hf O Hf O Hf O O Hf O O O Hf O O Hf O Hf O O Hf O O O O Hf O O O Hf Hf O O O Hf O Hf O Hf O O O Hf O Hf O Hf O O O Hf O O Hf O O Hf O Hf O O O Hf O O O Rb O O Rb Rb Rb Rb O Rb Rb O Rb Rb Rb O Rb Rb", "tags": "011101101001001000001100111100000101100011010011010001100011010011011000122121121211212112122221111211222212211222212111211221121211122122112122111111111111111111", "positions_angstrom": [[3.617, 1.126, 7.516], [0.117, 2.702, 10.974], [8.238, 1.373, 12.041], [8.097, 0.889, 10.456], [2.63, 7.328, 5.689], [5.053, 5.796, 12.393], [2.805, 1.57, 11.516], [6.095, 4.151, 5.926], [3.546, 5.552, 12.13], [1.507, 3.139, 6.312], [9.418, 0.23, 6.143], [1.965, 8.354, 10.133], [2.141, 4.634, 6.073], [0.182, 6.115, 6.135], [6.018, 2.877, 10.302], [10.441, 2.784, 5.98], [6.279, 2.517, 6.116], [1.749, 6.162, 6.465], [7.219, 9.412, 6.995], [8.988, 1.961, 8.066], [2.567, 0.027, 11.904], [9.594, 6.14, 11.412], [2.459, 2.173, 5.415], [8.832, 9.543, 7.096], [6.772, 1.921, 12.551], [4.316, 8.683, 11.088], [7.825, 9.212, 17.084], [9.307, 2.701, 11.948], [9.32, 8.074, 6.699], [2.61, 7.685, 8.785], [4.846, 8.746, 6.456], [6.202, 2.205, 7.715], [6.778, 5.261, 6.917], [8.42, 7.747, 16.619], [9.443, 6.507, 7.071], [0.063, 1.385, 10.029], [8.751, 0.278, 13.023], [1.699, 2.822, 7.907], [9.465, 6.393, 8.703], [7.808, 2.2, 5.665], [5.868, 6.434, 15.387], [5.837, 4.31, 12.524], [3.26, 8.761, 6.232], [5.828, 6.56, 11.1], [5.09, 1.649, 5.4], [9.194, 1.832, 6.441], [2.948, 1.548, 9.937], [2.737, 8.878, 11.547], [9.324, 9.931, 8.594], [10.493, 4.069, 9.998], [3.969, 6.852, 9.098], [2.619, 8.9, 7.71], [6.53, 4.688, 8.416], [2.069, 8.186, 12.774], [5.634, 2.86, 11.862], [3.077, 2.262, 8.543], [6.088, 8.315, 7.362], [6.265, 6.781, 6.872], [9.838, 5.538, 10.021], [4.873, 7.406, 16.223], [3.602, 1.123, 5.885], [4.158, 2.198, 12.194], [8.343, 5.433, 6.572], [1.749, 6.509, 8.073], [5.95, 4.91, 15.803], [8.444, 6.719, 17.908], [5.746, 3.326, 8.793], [9.196, 0.908, 9.267], [5.059, 7.583, 10.111], [5.972, 8.356, 8.995], [3.092, 10.142, 5.382], [4.138, 3.494, 8.643], [4.665, 9.264, 20.093], [0.289, 7.913, 23.594], [0.337, 9.665, 25.549], [6.579, 9.561, 21.941], [1.703, 9.663, 24.074], [10.457, 2.398, 20.119], [9.231, 5.055, 20.217], [6.952, 2.656, 24.093], [0.18, 8.286, 21.517], [5.541, 0.911, 23.604], [5.45, 0.597, 21.3], [7.1, 1.596, 16.43], [9.544, 4.407, 25.185], [3.502, 1.021, 20.95], [8.396, 9.66, 25.614], [0.07, 4.119, 21.433], [5.574, 1.185, 19.338], [8.063, 4.406, 23.806], [6.916, 6.394, 21.774], [6.952, 6.157, 24.092], [3.139, 9.661, 25.609], [8.398, 6.16, 25.614], [1.703, 2.662, 24.072], [1.665, 2.78, 22.014], [5.482, 7.776, 21.379], [3.383, 6.479, 18.511], [2.859, 9.184, 18.023], [6.955, 9.658, 24.088], [10.03, 10.363, 21.228], [1.761, 9.542, 22.007], [5.582, 2.656, 25.565], [5.536, 4.406, 23.606], [1.702, 6.163, 24.074], [2.818, 7.913, 23.79], [1.055, 6.141, 21.901], [8.067, 7.908, 23.801], [9.542, 7.909, 25.184], [1.417, 2.725, 18.596], [3.246, 2.179, 17.884], [5.538, 7.902, 23.606], [8.397, 2.656, 25.618], [9.544, 0.91, 25.183], [5.583, 6.155, 25.565], [2.367, 6.326, 20.223], [0.287, 4.412, 23.593], [1.398, 0.909, 21.289], [7.383, 7.131, 15.462], [3.899, 6.591, 21.409], [0.339, 2.662, 25.55], [3.652, 0.388, 18.821], [6.803, 2.019, 21.644], [4.285, 4.41, 25.186], [5.582, 9.659, 25.555], [6.88, 0.377, 17.86], [1.132, 7.792, 19.868], [2.82, 0.911, 23.788], [5.088, 10.032, 17.399], [4.285, 7.909, 25.186], [1.62, 0.76, 19.278], [6.061, 7.188, 19.408], [8.727, 1.406, 21.053], [2.816, 4.415, 23.79], [0.338, 6.16, 25.551], [4.54, 8.091, 18.135], [0.291, 0.916, 23.592], [4.287, 0.909, 25.185], [1.696, 4.45, 19.711], [9.232, 2.913, 22.191], [8.069, 0.909, 23.798], [8.002, 6.566, 19.961], [3.14, 2.662, 25.601], [3.14, 6.163, 25.606], [0.394, 3.079, 17.047], [0.685, 6.005, 17.369], [8.945, 8.071, 20.606], [5.54, 6.599, 13.747], [2.25, 8.841, 15.381], [8.204, 4.852, 13.867], [9.927, 8.832, 11.579], [10.331, 9.562, 18.37], [8.274, 1.036, 19.158], [4.768, 2.507, 15.363], [4.277, 3.776, 21.458], [9.874, 7.918, 15.956], [5.04, 4.306, 18.259], [9.656, 0.958, 15.522], [1.333, 5.665, 13.242], [1.506, 2.574, 11.828], [6.459, 9.632, 14.397], [8.387, 3.632, 17.866]]}, "structure_after_r2SCAN": {"cell_angstrom": [10.5, 10.5, 31.0], "elements": "O Si Si O O Si Si O O Si O O O O O O Si Si O O O O O Si O O O O O Si O O Si Si Si O O O O O Si O Si O O Si O Si O O O O O O Si Si Si O Si O Si O O O O O Si Si Si O O O O O O O Hf O O Hf Hf O Hf O Hf O O Hf O O O Hf O O Hf O Hf O O Hf O O O O Hf O O O Hf Hf O O O Hf O Hf O Hf O O O Hf O Hf O Hf O O O Hf O O Hf O O Hf O Hf O O O Hf O O O Rb O O Rb Rb Rb Rb O Rb Rb O Rb Rb Rb O Rb Rb", "tags": "011101101001001000001100111100000101100011010011010001100011010011011000122121121211212112122221111211222212211222212111211221121211122122112122111111111111111111", "positions_angstrom": [[3.617, 1.126, 7.516], [0.147, 2.712, 10.945], [8.282, 1.369, 12.012], [8.103, 0.92, 10.43], [2.63, 7.328, 5.689], [5.233, 5.83, 12.385], [2.844, 1.563, 11.513], [6.095, 4.151, 5.926], [3.703, 5.603, 12.228], [1.507, 3.139, 6.312], [9.418, 0.23, 6.143], [1.969, 8.363, 10.114], [2.141, 4.634, 6.073], [0.182, 6.115, 6.135], [6.036, 2.889, 10.293], [10.441, 2.784, 5.98], [6.279, 2.517, 6.116], [1.749, 6.162, 6.465], [7.219, 9.412, 6.995], [8.988, 1.961, 8.066], [2.638, 0.023, 11.918], [9.631, 6.127, 11.436], [2.459, 2.173, 5.415], [8.832, 9.543, 7.096], [6.806, 1.904, 12.524], [4.306, 8.642, 11.092], [8.14, 9.558, 16.786], [9.336, 2.701, 11.911], [9.32, 8.074, 6.699], [2.61, 7.685, 8.785], [4.846, 8.746, 6.456], [6.202, 2.205, 7.715], [6.778, 5.261, 6.917], [8.747, 8.089, 16.368], [9.443, 6.507, 7.071], [0.095, 1.404, 9.991], [8.818, 0.306, 13.007], [1.699, 2.822, 7.907], [9.465, 6.393, 8.703], [7.808, 2.2, 5.665], [6.245, 6.704, 15.229], [5.953, 4.31, 12.528], [3.26, 8.761, 6.232], [5.893, 6.527, 11.004], [5.09, 1.649, 5.4], [9.194, 1.832, 6.441], [2.969, 1.534, 9.928], [2.714, 8.867, 11.531], [9.324, 9.931, 8.594], [10.532, 4.093, 9.996], [3.969, 6.852, 9.098], [2.619, 8.9, 7.71], [6.53, 4.688, 8.416], [2.064, 8.154, 12.754], [5.683, 2.874, 11.86], [3.077, 2.262, 8.543], [6.088, 8.315, 7.362], [6.265, 6.781, 6.872], [9.87, 5.568, 10.039], [5.291, 7.758, 16.003], [3.602, 1.123, 5.885], [4.192, 2.232, 12.173], [8.343, 5.433, 6.572], [1.749, 6.509, 8.073], [6.293, 5.208, 15.745], [8.79, 7.074, 17.648], [5.746, 3.326, 8.793], [9.222, 0.897, 9.272], [5.064, 7.572, 10.11], [5.972, 8.356, 8.995], [3.092, 10.142, 5.382], [4.138, 3.494, 8.643], [5.04, 9.611, 19.816], [0.661, 8.251, 23.322], [0.71, 10.003, 25.277], [6.952, 9.91, 21.66], [2.076, 10.001, 23.802], [10.758, 2.768, 19.815], [9.597, 5.425, 19.971], [7.325, 2.994, 23.82], [0.552, 8.618, 21.257], [5.913, 1.249, 23.332], [5.827, 0.947, 21.044], [7.464, 1.99, 16.169], [9.916, 4.745, 24.912], [3.873, 1.352, 20.694], [8.768, 9.998, 25.342], [0.428, 4.457, 21.191], [5.929, 1.547, 19.06], [8.436, 4.744, 23.534], [7.273, 6.735, 21.504], [7.324, 6.495, 23.82], [3.511, 9.999, 25.336], [8.77, 6.498, 25.342], [2.075, 3.0, 23.799], [2.026, 3.125, 21.72], [5.847, 8.121, 21.135], [3.712, 6.859, 18.213], [3.213, 9.555, 17.78], [7.328, 9.996, 23.816], [10.412, 10.691, 20.956], [2.138, 9.865, 21.726], [5.954, 2.994, 25.293], [5.909, 4.744, 23.334], [2.074, 6.501, 23.802], [3.191, 8.251, 23.518], [1.432, 6.478, 21.621], [8.439, 8.246, 23.529], [9.915, 8.247, 24.912], [1.733, 3.075, 18.337], [3.583, 2.56, 17.654], [5.91, 8.24, 23.333], [8.769, 2.994, 25.346], [9.917, 1.248, 24.911], [5.955, 6.493, 25.293], [2.714, 6.664, 19.951], [0.659, 4.75, 23.321], [1.779, 1.236, 21.051], [7.762, 7.402, 15.189], [4.269, 6.932, 21.103], [0.712, 3.0, 25.278], [3.988, 0.75, 18.582], [7.177, 2.372, 21.355], [4.658, 4.748, 24.914], [5.954, 9.997, 25.283], [7.221, 0.752, 17.602], [1.473, 8.119, 19.586], [3.193, 1.249, 23.516], [5.431, 10.406, 17.11], [4.658, 8.247, 24.914], [1.966, 1.12, 19.03], [6.417, 7.53, 19.152], [9.103, 1.73, 20.814], [3.189, 4.753, 23.518], [0.711, 6.498, 25.279], [4.902, 8.455, 17.928], [0.664, 1.254, 23.32], [4.659, 1.247, 24.913], [2.05, 4.799, 19.414], [9.61, 3.233, 21.941], [8.442, 1.247, 23.526], [8.356, 6.922, 19.722], [3.512, 3.0, 25.329], [3.512, 6.501, 25.334], [0.73, 3.416, 16.755], [0.95, 6.348, 17.194], [9.308, 8.42, 20.346], [5.833, 6.721, 13.61], [2.572, 8.88, 15.263], [8.291, 4.276, 14.247], [9.696, 8.352, 12.925], [10.667, 9.904, 18.159], [8.627, 1.312, 18.904], [4.944, 2.825, 15.307], [4.612, 4.113, 21.237], [10.201, 8.286, 15.697], [5.398, 4.688, 18.173], [10.023, 1.087, 15.343], [1.439, 5.561, 13.244], [1.539, 2.567, 11.803], [6.414, 9.943, 14.405], [8.752, 3.927, 17.793]]}, "run_times": ["melt and quench of 2 cells with the learned potential PET-MAD, 64 runs (162 atoms): 3,650 to 7,437 s each on 4 vCPUs (AMD EPYC).", "r²SCAN relaxation, 106 runs (162 atoms): 187 to 972 s each on 16 vCPUs (AMD EPYC, Intel Xeon).", "HSE06 single point, 4 runs (162 atoms): 448 to 1,031 s each on 16 vCPUs (AMD EPYC, Intel Xeon).", "r²SCAN relaxation (162 atoms): 435 s on 16 vCPUs (AMD EPYC)."]}